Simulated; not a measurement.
{"formula": "W2Co21B6", "space_group": "Fm-3m", "property": "a calculation that gave no result", "of": {"calculation": "small strains"}, "method": {"name": "small strains, for the crystal as relaxed in r²SCAN", "program": "The DFT code for the ground state"}, "notes": ["The remaining notes are on the crystal's structure and ground state.", "r²SCAN puts the magnetic metals Cr, Fe and Co too low in energy beside many of their compounds, so one that has been made can seem unstable, most of all where that element is among its competing phases.", "r²SCAN can give a metal moments that are too large, or that the real one lacks, and can choose the wrong order."], "structure": {"cell": {"a": 10.405}, "sites": [["W", "8c", 0.25, 0.25, 0.25], ["Co", "4a", 0, 0, 0], ["Co", "32f", 0.3822, 0.3822, 0.3822], ["Co", "48h", 0, 0.1713, 0.1713], ["B", "24e", 0.275, 0, 0]], "relaxed_in": "r²SCAN", "starting_structure": "a measured one from the Crystallography Open Database"}, "ground_state": {"method": "r²SCAN", "program": "dft", "energy_above_hull_meV_per_atom": 23, "magnetic_order": "ferromagnetic"}, "notes_on_the_results": {"notes": ["A strained cell's electrons did not reach self-consistency."]}, "run_times": {"this_calculation": ["r²SCAN relaxation in a fixed cell for the elastic constants, with its SCF unconverged, 3 runs (29 atoms, 9×9×9 k-mesh, spin-polarised): 95 s to 3.1 min each on one H100 GPU, summing to 6.3 min.", "r²SCAN relaxation in a fixed cell for the elastic constants, with its SCF unconverged (29 atoms, 9×9×9 k-mesh, spin-polarised): 17 min on 16 vCPUs (AMD EPYC).", "Together these used 4.4 vCPU-hours and 6.3 min of an H100."]}}